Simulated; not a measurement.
{"formula": "Tl4HgU3O12", "space_group": "Im-3m", "property": "spin–orbit splittings at the band edges", "method": {"name": "r²SCAN with spin–orbit coupling", "program": "dft", "known_error": "In our tests on 11 semiconductors with no atom heavier than tellurium, r²SCAN's split-off energies were typically 5% under the measured ones (in Carrier and Wei, arXiv:cond-mat/0403409), while its gaps are usually too narrow, and its spin splittings have had only one test against measurement (Sakano et al., arXiv:1205.3005)."}, "notes": ["The bands, and so the gap, were made self-consistent with spin–orbit coupling, with no atom moved.", "The crystal has an inversion, which with time reversal keeps every level twofold, so no band's spins are split.", "The remaining notes are on the crystal's structure and ground state.", "Where empty 5f levels set the gap, that in r²SCAN can be far narrower than a hybrid functional's, and we haven't tested it against measurement.", "With spin–orbit coupling a gap in r²SCAN is usually too narrow, so it needn't be nearer the real one than the gap without."], "structure": {"cell": {"a": 8.677}, "sites": [["Tl", "8c", 0.25, 0.25, 0.25], ["Hg", "2a", 0, 0, 0], ["U", "6b", 0, 0.5, 0.5], ["O", "12d", 0.25, 0, 0.5], ["O", "12e", 0.2758, 0, 0]], "relaxed_in": "r²SCAN", "starting_structure": "a calculated one from the Alexandria database"}, "values": {"r²SCAN_gap_without_the_coupling_eV": 1.84, "r²SCAN_gap_with_the_coupling_eV": 1.52, "valence_top_at": "H", "conduction_bottom_at": "Γ", "valence_split_off_energy_eV": 0.077, "valence_spin_splitting_meV": 0, "valence_spin_splitting_coefficient_α_eV_Å": 0, "conduction_spin_splitting_meV": 0, "conduction_spin_splitting_coefficient_α_eV_Å": 0}, "ground_state": {"method": "r²SCAN", "program": "dft", "energy_above_hull_meV_per_atom": 14, "magnetic_order": "none"}, "notes_on_the_results": {"notes": ["Without the coupling, the valence edge at H is a threefold level. With it, the edge there is twofold, counting spins, and a fourfold level lies 77 meV lower, which is the split-off energy. The coupling has the reverse of its sign in p orbitals, so papers often give this energy a minus sign.", "Without the coupling, the conduction edge isn't a threefold level that lies clear of the other bands, so it gets no split-off energy."]}, "run_times": {"this_property": ["r²SCAN+SOC single point with band energies (20 atoms, 3×3×3 k-mesh, with a search for the band edges over many further k-points): 8 s on 16 vCPUs (Intel Xeon)."]}}